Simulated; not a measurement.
{"series": "Ions by the loss of NMe2 from Hf(NMe2)2(OH)ₙ, in the gas", "what_changes": "the number of OH ligands, n", "about": "These values are gathered from the members' own records, and the series may have further members that aren't given here. A pair of members is compared in the methods that have both. The methods disagree on it if two put it in opposite orders, each by more than any stated margin, and it's otherwise too close to tell if one is within that margin. Signs are counted likewise. A percentage is null where the mean size is within the margin. Agreement between methods doesn't show that they're right.", "quantities": [{"quantity": "the threshold at 0 K of dissociative attachment, with the electron on what is lost, in eV", "methods_and_checks": ["A threshold is the least energy that an electron has to bring for the parts at rest, with no barrier or resonance calculated, and a negative one means that the step gives out energy. Single points in PySCF, in a triple-zeta basis with diffuse functions (quadruple zeta for CCSD(T)), on ωB97X-D3(BJ) structures, with a shared spin–orbit shift and, unless the value is vertical, zero-point energy. A member may never have been made. Each ion has the lowest form that any start reached. Other isomers weren't searched for, and may lie lower. Thresholds of attachment aren't checked against measurements."], "members": [{"member": "e⁻ + Hf(NMe2)2 → Hf(NMe2) + NMe2⁻", "ωB97M-V": 3.42, "PBE0-D3(BJ)": 3.42, "r²SCAN-D4": 3.29, "B2GP-PLYP-D3(BJ)": 3.55, "CCSD(T)": 3.55}, {"member": "e⁻ + Hf(NMe2)2(OH) → Hf(NMe2)(OH) + NMe2⁻", "ωB97M-V": 3.16, "PBE0-D3(BJ)": 3.37, "r²SCAN-D4": 3.6, "B2GP-PLYP-D3(BJ)": 3.31}, {"member": "e⁻ + Hf(NMe2)2(OH)2 → Hf(NMe2)(OH)2 + NMe2⁻", "ωB97M-V": 3.52, "PBE0-D3(BJ)": 3.4, "r²SCAN-D4": 3.29, "B2GP-PLYP-D3(BJ)": 3.57}], "agreement": {"margin": 0.05, "all methods": {"on_each_member's_sign": {"agree": 3, "disagree": 0}, "on_each_pair's_order": {"agree": 0, "disagree": 2, "too_close_to_tell": 1}}, "PBE0-D3(BJ) against ωB97M-V": {"on_each_member's_sign": {"agree": 3, "disagree": 0}, "on_each_pair's_order": {"agree": 0, "disagree": 0, "too_close_to_tell": 3}, "mean_difference": 0.03, "mean_absolute_difference_as_percent_of_the_mean_size": 3.3, "mean_absolute_difference_in_changes_between_members_as_percent_of_their_mean_size": 91.7}, "r²SCAN-D4 against ωB97M-V": {"on_each_member's_sign": {"agree": 3, "disagree": 0}, "on_each_pair's_order": {"agree": 0, "disagree": 2, "too_close_to_tell": 1}, "mean_difference": 0.0267, "mean_absolute_difference_as_percent_of_the_mean_size": 7.9, "mean_absolute_difference_in_changes_between_members_as_percent_of_their_mean_size": 186.1}, "B2GP-PLYP-D3(BJ) against ωB97M-V": {"on_each_member's_sign": {"agree": 3, "disagree": 0}, "on_each_pair's_order": {"agree": 2, "disagree": 0, "too_close_to_tell": 1}, "mean_difference": 0.11, "mean_absolute_difference_as_percent_of_the_mean_size": 3.3, "mean_absolute_difference_in_changes_between_members_as_percent_of_their_mean_size": 27.8}}}, {"quantity": "the threshold at 0 K of dissociative ionisation, in eV", "methods_and_checks": ["A threshold is the least energy that an electron has to bring for the parts at rest, with no barrier or resonance calculated, and a negative one means that the step gives out energy. Single points in PySCF, in a triple-zeta basis with diffuse functions (quadruple zeta for CCSD(T)), on ωB97X-D3(BJ) structures, with a shared spin–orbit shift and, unless the value is vertical, zero-point energy. A member may never have been made. Each ion has the lowest form that any start reached. Other isomers weren't searched for, and may lie lower. The check that follows covers only the members that are marked as within it. On 16 measured thresholds of dissociative ionisation (of halomethanes, three hydrides and three carbonyls), ωB97M-V is off by a mean of 0.25 eV (2.1%), which passes the limit of 3% that was set beforehand, as do its trends."], "members": [{"member": "e⁻ + Hf(NMe2)2 → Hf(NMe2)⁺ + NMe2 + 2 e⁻", "note": "In the reference determinant of CCSD(T), Hf(NMe2)⁺ is a mixture of spins (⟨S²⟩ is 0.42, against 0.00 for a pure singlet), which makes CCSD(T) less sure.", "ωB97M-V": 9.78, "PBE0-D3(BJ)": 9.71, "r²SCAN-D4": 9.57, "B2GP-PLYP-D3(BJ)": 9.82, "CCSD(T)": 9.99}, {"member": "e⁻ + Hf(NMe2)2(OH) → Hf(NMe2)(OH)⁺ + NMe2 + 2 e⁻", "ωB97M-V": 9.8, "PBE0-D3(BJ)": 9.66, "r²SCAN-D4": 9.66, "B2GP-PLYP-D3(BJ)": 9.8}, {"member": "e⁻ + Hf(NMe2)2(OH)2 → Hf(NMe2)(OH)2⁺ + NMe2 + 2 e⁻", "ωB97M-V": 9.92, "PBE0-D3(BJ)": 9.77, "r²SCAN-D4": 9.71, "B2GP-PLYP-D3(BJ)": 9.97}], "agreement": {"margin": 0.05, "all methods": {"on_each_member's_sign": {"agree": 3, "disagree": 0}, "on_each_pair's_order": {"agree": 1, "disagree": 0, "too_close_to_tell": 2}}, "PBE0-D3(BJ) against ωB97M-V": {"on_each_member's_sign": {"agree": 3, "disagree": 0}, "on_each_pair's_order": {"agree": 2, "disagree": 0, "too_close_to_tell": 1}, "mean_difference": -0.12, "mean_absolute_difference_as_percent_of_the_mean_size": 1.2, "mean_absolute_difference_in_changes_between_members_as_percent_of_their_mean_size": 57.1}, "r²SCAN-D4 against ωB97M-V": {"on_each_member's_sign": {"agree": 3, "disagree": 0}, "on_each_pair's_order": {"agree": 1, "disagree": 0, "too_close_to_tell": 2}, "mean_difference": -0.187, "mean_absolute_difference_as_percent_of_the_mean_size": 1.9, "mean_absolute_difference_in_changes_between_members_as_percent_of_their_mean_size": 50.0}, "B2GP-PLYP-D3(BJ) against ωB97M-V": {"on_each_member's_sign": {"agree": 3, "disagree": 0}, "on_each_pair's_order": {"agree": 2, "disagree": 0, "too_close_to_tell": 1}, "mean_difference": 0.03, "mean_absolute_difference_as_percent_of_the_mean_size": 0.3, "mean_absolute_difference_in_changes_between_members_as_percent_of_their_mean_size": 35.7}}}, {"quantity": "the threshold at 0 K of dissociative attachment, with the electron on what remains, in eV", "methods_and_checks": ["A threshold is the least energy that an electron has to bring for the parts at rest, with no barrier or resonance calculated, and a negative one means that the step gives out energy. Single points in PySCF, in a triple-zeta basis with diffuse functions (quadruple zeta for CCSD(T)), on ωB97X-D3(BJ) structures, with a shared spin–orbit shift and, unless the value is vertical, zero-point energy. A member may never have been made. Each ion has the lowest form that any start reached. Other isomers weren't searched for, and may lie lower. Thresholds of attachment aren't checked against measurements."], "members": [{"member": "e⁻ + Hf(NMe2)2(OH) → Hf(NMe2)(OH)⁻ + NMe2", "ωB97M-V": 3.58, "PBE0-D3(BJ)": 3.53, "r²SCAN-D4": 3.56, "B2GP-PLYP-D3(BJ)": 3.71}, {"member": "e⁻ + Hf(NMe2)2(OH)2 → Hf(NMe2)(OH)2⁻ + NMe2", "ωB97M-V": 3.64, "PBE0-D3(BJ)": 3.48, "r²SCAN-D4": 3.44, "B2GP-PLYP-D3(BJ)": 3.66}], "agreement": {"margin": 0.05, "all methods": {"on_each_member's_sign": {"agree": 2, "disagree": 0}, "on_each_pair's_order": {"agree": 0, "disagree": 1}}, "PBE0-D3(BJ) against ωB97M-V": {"on_each_member's_sign": {"agree": 2, "disagree": 0}, "on_each_pair's_order": {"agree": 0, "disagree": 0, "too_close_to_tell": 1}, "mean_difference": -0.105, "mean_absolute_difference_as_percent_of_the_mean_size": 2.9, "mean_absolute_difference_in_changes_between_members_as_percent_of_their_mean_size": 183.3}, "r²SCAN-D4 against ωB97M-V": {"on_each_member's_sign": {"agree": 2, "disagree": 0}, "on_each_pair's_order": {"agree": 0, "disagree": 1}, "mean_difference": -0.11, "mean_absolute_difference_as_percent_of_the_mean_size": 3.0, "mean_absolute_difference_in_changes_between_members_as_percent_of_their_mean_size": 300.0}, "B2GP-PLYP-D3(BJ) against ωB97M-V": {"on_each_member's_sign": {"agree": 2, "disagree": 0}, "on_each_pair's_order": {"agree": 0, "disagree": 0, "too_close_to_tell": 1}, "mean_difference": 0.075, "mean_absolute_difference_as_percent_of_the_mean_size": 2.1, "mean_absolute_difference_in_changes_between_members_as_percent_of_their_mean_size": 183.3}}}]}